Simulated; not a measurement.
{"formula": "MnAu4", "space_group": "I4/m", "property": "plasma frequency and Fermi velocity", "method": {"name": "r²SCAN", "program": "The DFT code and BoltzTraP2 26.3.1", "known_error": "In our tests on 28 metals, its plasma frequencies missed the measured ones by 13% in the median and were mostly too high, most of all in the magnets Fe and FeSn, at 1.7 and 2.6 times the measured."}, "notes": ["BoltzTraP2 interpolated the bands from 914 irreducible k-points. The sums over the Fermi surface are at 300 K, without spin–orbit coupling. The plasma frequency is Drude's, unscreened. All electrons are taken to have one mean free path λ, which isn't calculated. Correlations that make electrons heavier are left out.", "These are the figures of the magnetic order that is given, and can change much with that order.", "The remaining notes are on the crystal's structure and ground state.", "r²SCAN can give a metal moments that are too large, or that the real one lacks, and can choose the wrong order."], "values": {"plasma_frequency_eV": 7.01, "rms_fermi_velocity_1e5_m_per_s": 10.6, "resistivity_times_mean_free_path_1e-16_ohm_m2": 11.2, "lowest_plasma_frequency_eV": 6.82, "highest_plasma_frequency_eV": 7.1, "resistivity_times_mean_free_path_along_best_axis_1e-16_ohm_m2": 11.0, "resistivity_times_mean_free_path_along_worst_axis_1e-16_ohm_m2": 11.5, "spin_polarisation_of_current_percent": 41}, "structure": {"cell": {"a": 6.516, "c": 4.016}, "sites": [["Mn", "2a", 0, 0, 0], ["Au", "8h", 0.2045, 0.3983, 0]], "relaxed_in": "r²SCAN", "starting_structure": "a calculated one from the Materials Project"}, "ground_state": {"method": "r²SCAN", "program": "dft", "energy_above_hull_meV_per_atom": 0, "magnetic_order": "ferromagnetic"}, "notes_on_the_results": {"notes": ["The plasma frequency is 7.10 eV in the ab plane and 6.82 along c, with a root mean square of 7.01.", "The resistivity times λ is 11.0 × 10⁻¹⁶ Ω m² in the ab plane and 11.5 along c, with a harmonic mean of 11.2.", "The mean plasma frequency is 5.88 eV for the majority spin and 3.80 eV for the minority spin, which add in squares. In these sums the two spins have 0.13 and 0.15 states per eV and atom, with root-mean-square velocities of 13.0 and 7.95 × 10⁵ m/s. With one relaxation time, the current's spin polarisation is 41%, in favour of the majority spin."]}, "run_times": {"this_property": ["r²SCAN single point with band energies, 6 runs (5 atoms, 1,280 k-points, spin-polarised): from 17 s (bands at 320 k-points) to 37 s (bands at 457 k-points) on 16 vCPUs, summing to 2.8 min.", "BoltzTraP2, band interpolation and Boltzmann transport, 3 runs (5 atoms, 8 bands): from 7 s (352 irreducible k-points) to 9 s (914 irreducible k-points) on 4 vCPUs (AMD EPYC), summing to 24 s.", "Together these used 46 vCPU-minutes."]}}